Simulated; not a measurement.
{"formula": "FrZnVF6", "space_group": "Imma", "property": "effective masses", "method": {"name": "r²SCAN+U without spin–orbit coupling or phonons, as the bare bands' conductivity masses, averaged over each edge's carriers at 300 K", "program": "The DFT code and BoltzTraP2 26.3.1"}, "notes": ["A carrier's mass is the harmonic mean over directions.", "The distance to the next band is the least at one k-point, among the states within 0.1 eV of the edge.", "The moments are held in their order, which a real crystal may have lost at 300 K. Another order, even of nearly the same energy, can halve or double a heavy mass.", "Values are capped at 50 mₑ. A heavier mass is only rough, and the interpolation's noise can make it far too light.", "These masses can depend strongly on the U, and with the same U two codes differed by a quarter in one of our tests. Real carriers in such a crystal may hop as small polarons, which are left out.", "Coordinates of k are in the reciprocal axes of the conventional cell.", "The remaining notes are on the crystal's structure and ground state.", "Nearly all the compounds of Fr from which the hull is built are copies of like elements' compounds, so a missing competing phase is likelier than usual.", "In our tests on five chlorides and bromides, the gap in r²SCAN with a U was up to 1.5 eV too narrow. We have tested no fluoride, whose gap may be several eV too narrow.", "r²SCAN+U can choose the wrong magnetic order, or give one to a crystal that really has none."], "caution": "Some of these results are doubtful; see the notes after them.", "structure": {"cell": {"a": 7.318, "b": 7.501, "c": 10.461}, "sites": [["Fr", "4e", 0, 0.25, 0.6217], ["Zn", "4c", 0.25, 0.25, 0.25], ["V", "4a", 0, 0, 0], ["F", "4e", 0, 0.25, 0.3202], ["F", "4e", 0, 0.25, 0.9352], ["F", "16j", 0.1869, 0.0518, 0.1226]], "relaxed_in": "r²SCAN+U (U = 1 eV on V)", "starting_structure": "a guess, made by putting other elements into another crystal's structure, with its cell estimated from like compounds, by learned potentials and a fit to DFT's volumes"}, "values": {"electron_mass_mₑ": "over 50", "electron_masses_by_direction_mₑ": {"along c": "over 50", "along b": "over 50", "along a": "over 50"}, "electron_density_of_states_mass_mₑ": 27, "effective_density_of_conduction_states_at_300_K_per_cm3": 3.5e+21, "conduction_bottom_at": "zone-boundary point k = (0, 0, 1)", "distance_to_the_next_conduction_band_of_its_spin_eV": 1.23, "hole_mass_mₑ": 47, "hole_masses_by_direction_mₑ": {"along c": 42, "along a": 47, "along b": "over 50"}, "hole_density_of_states_mass_mₑ": 20, "effective_density_of_valence_states_at_300_K_per_cm3": 2.2e+21, "valence_top_at": "Γ", "distance_to_the_next_valence_band_of_its_spin_eV": 0.01}, "ground_state": {"method": "r²SCAN+U", "program": "dft", "energy_above_hull_meV_per_atom": 0, "magnetic_order": "antiferromagnetic"}, "notes_on_the_results": {"notes": ["Electrons, whose edge lies at the zone-boundary point k = (0, 0, 1): 160 mₑ along c, 260 along b and 330 along a, with a harmonic mean of 230. Their density-of-states mass, with all bands and valleys, is 27.0 mₑ. At the edge's own wavevector, the next band of its spin lies 1.26 eV higher. Among the states within 0.1 eV of the edge, that vertical distance falls to about 1.23 eV.", "Holes, whose edge lies at Γ: 42.3 mₑ along c, 47.1 along a and 52 along b, with a harmonic mean of 46.8. Their density-of-states mass, with all bands and valleys, is 19.6 mₑ. At the edge's own wavevector, the next band of its spin lies 0.09 eV lower. Among the states within 0.1 eV of the edge, that vertical distance falls to about 0.01 eV.", "The gap of these bands, 1.90 eV, is well under HSE06's, 3.71, but HSE06 can overstate the gaps of such compounds, so either may be the nearer."], "on_the_method": {"known_error": "We have no test on magnets or on bands as narrow as its electrons' and holes', whose masses depend strongly on the functional and the U, and whose real carriers often hop as small polarons."}}, "run_times": {"this_property": ["r²SCAN+U single point with band energies, 4 runs (18 atoms, 5×5×5 k-mesh, spin-polarised): from 51 s (bands at 40 k-points) to 3.0 min (bands at 320 k-points) on 16 vCPUs, summing to 5.7 min.", "BoltzTraP2, band interpolation and Boltzmann transport (18 atoms, 6 bands, 57 irreducible k-points): 4 s on 4 vCPUs (AMD EPYC).", "Together these used 91 vCPU-minutes."]}}